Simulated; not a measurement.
{"formula": "HfO2", "crystal": "monoclinic HfO2", "space_group": "P2_1/c", "property": "how much a point defect lowers the lattice thermal conductivity", "of": {"defect": "C on Hf's site", "site": "4e (0.2237, 0.0417, 0.2922)", "charge": 0, "unpaired_electrons": 0, "guest's_distance_from_that_site_in_r²SCAN_Å": 1.29, "masses_amu": {"C": 12.0, "Hf": 178.5}, "1e20_per_cm3_as_percent_of_the_atoms": 0.11}, "series": ["Defects on Hf's site in monoclinic HfO2, at a charge of 0, as scatterers of heat", "C on Hf's site in monoclinic HfO2, at each charge, as a scatterer of heat", "C on Hf's site in different crystals, at a charge of 0, as a scatterer of heat"], "method": {"programs": "VASP 6.6.1 for the forces, phono3py 4.13 for three-phonon scattering and the Boltzmann equation, FourPhonon 1.3 for four-phonon scattering, and our own scripts for the sum over the three lowest branches, isotope scattering (by Tamura's formula), relaxations, force constants and T-matrix", "steps": ["The defect's spin and starting structure were taken from a separate search of ours in VASP, among several structures. By that search's energies in r²SCAN, set against HSE06's band edges, this is its stable charge for Fermi levels from 1.01 to 4.15 eV above the valence-band top, in a gap of 5.68 eV.", "It was relaxed in r²SCAN in supercells of 72 and 144 sites, and from r²SCAN's structure in HSE06 and in PBEsol in 72, each at that method's own lattice constants. Its distances and stretching constants are given for the large supercell in r²SCAN, and for the small one in the other two.", "In each of those, force constants were calculated for the guest and its first neighbours, and for any far-moved or spin-bearing atoms and their neighbours, by moves of ±0.02 Å, with symmetry used for equivalent atoms. In r²SCAN's small supercell that was done for the nearest 18 atoms, out to about the second neighbours, and every method takes the outer ones' part from there. HSE06 and PBEsol take the change from the small supercell to the large one from r²SCAN. Further out, to about 9 Å, the change in the force constants comes from the defect's strain and the pure crystal's third-order constants.", "Each phonon's rate of scattering is the T-matrix's, which holds to all orders for one defect in an endless crystal (after Mingo and others, 2010). It's averaged over the defect's orientations, multiplied by the concentration, and added to the phonon's other rates. A rate that is given for a frequency is a weighted mean over the phonons within about 12% of it, each scaled to it as the fourth power (or within about 20% and as the square, for the pure crystal's). So near a sharp resonance it can be far from the rate at that very frequency. Mass and bonds interfere, so their separate parts don't add up to the whole. A resonance here is a frequency at which one scattering channel's phase shift rises through an odd multiple of π/2, where that channel scatters as strongly as it can. It may be sharp or very broad, and is counted only if the shift goes on by at least 0.1π before it falls back. The shifts are found with the crystal's spectrum smoothed over about 0.2% of its highest frequency, so a resonance that needs a sharper feature of that spectrum, such as a flat band's edge, isn't counted. In 200 tests on coarser grids of frequencies and wavevectors, 96% gave the same result within 3%. In the others the lowest resonance moved by up to 60%, or was found on only one grid.", "The pure crystal was relaxed in each method, at 0 K and with no thermal expansion. HSE06's was relaxed in r²SCAN with the hybrid's change in the forces and stress added, as found in a supercell of 72 atoms.", "Its harmonic force constants come from moving each atom by ±0.02 Å, in r²SCAN in a supercell of 144 atoms. HSE06's and PBEsol's are those, plus the method's own difference from r²SCAN in 72 atoms. Each supercell has one k-point, away from Γ, and a cutoff of 420 eV. The dipoles' long-range part has VASP's Born charges in PBEsol, and the electronic permittivity in r²SCAN from our DFT code. It's multiplied by 1.03 in HSE06 and 0.92 in PBEsol, as fitted to their distant force constants.", "Its third- and fourth-order constants were fitted to the forces in small, randomly shaken supercells, in r²SCAN and in PBEsol. HSE06 has no fit of its own. It takes r²SCAN's, with the third order multiplied by 1.02, the ratio of the two methods' cubic forces in one shaken supercell.", "The conductivity is the lattice's alone, with three-phonon, four-phonon and natural isotope scattering, and is a mean over directions unless one is named. Relaxation times were summed over a mesh of 2,197 wavevectors, except in the three lowest branches, which our own script summed over 6,000 distinct ones that crowd towards Γ. There the three- and four-phonon rates are interpolated, with the three-phonon ones near Γ calculated on meshes two and four times as fine. For longer waves than were calculated, both are taken to fall as the square of the frequency. What the full solution of the Boltzmann equation adds to the relaxation times' result was taken from a mesh of 125 wavevectors, and the tunnelling between branches was added."], "known_error": "This method missed our pass mark against measurements at 300 K. For 11 impurities that give few free carriers, r²SCAN's added thermal resistivity is typically off by a factor of 1.6, either way, where the mark was 1.5. The worst three are off by 2.5 to 3, and the conductivity itself typically by 22%. Of 21 pairs of their samples that differ clearly, 15 are in the right order. A twelfth impurity gave no result. No oxide is in that check. The change in the force constants is cut off beyond the nearest atoms, in every method alike. Against r²SCAN's own forces for a frozen sound wave, on ten dopants, that put the bonds' part of the scattering off by about 10% in the middle of the acoustic band, and by a typical factor of 1.5 (2.7 at worst) at the lowest frequencies tested, either way. Against published calculations of 12 defects, r²SCAN's added resistivity is within 40% for nine. For three shallow dopants it's about two to four times smaller than theirs, which we haven't explained."}, "results": {"r²SCAN": {"mean_conductivity_at_300_K_W_per_m_K": {"pure": 13.1, "1e17 per cm³": 13.1, "1e18 per cm³": 13.0, "1e19 per cm³": 12.5, "1e20 per cm³": 9.48, "1e21 per cm³": 4.43}, "defects_per_cm3_that_lower_it_by": {"a tenth": 2.5e+19, "half": 3.6e+20}, "with_1e20_defects_per_cm3": {"fall_at_300_K_percent": 27, "added_thermal_resistivity_at_300_K_m_K_per_kW": 29, "conductivity_at_300_K_with_part_of_the_scattering_W_per_m_K": {"the change of mass alone": 12.2, "the change of the bonds alone": 9.07}, "other_conductivities_W_per_m_K": {"along a, at 300 K": {"pure": 13.1, "with_defects": 9.49}, "along b, at 300 K": {"pure": 14.9, "with_defects": 10.6}, "across a and b, at 300 K": {"pure": 11.2, "with_defects": 8.38}, "at 200 K": {"pure": 21.7, "with_defects": 13.2}, "at 400 K": {"pure": 9.51, "with_defects": 7.53}, "at 600 K": {"pure": 6.32, "with_defects": 5.46}, "with boundaries that limit free paths to 20 nm, at 300 K": {"pure": 5.41, "with_defects": 4.29}, "with boundaries that limit free paths to 100 nm, at 300 K": {"pure": 8.42, "with_defects": 6.1}, "with boundaries that limit free paths to 1000 nm, at 300 K": {"pure": 11.4, "with_defects": 8.02}}, "below_which_half_of_the_heat_is_carried_by_relaxation_times_at_300_K": {"frequency_THz": {"pure": 2.3}, "free_path_nm": {"pure": 41}}, "mean_scattering_rates_of_phonons_at_300_K_per_ns": {"1.5 THz": {"by_the_defects": 13, "by_their_mass_alone": 0.86, "by_their_bonds_alone": 16, "in_the_pure_crystal": 40}, "2 THz": {"by_the_defects": 41, "by_their_mass_alone": 2.6, "by_their_bonds_alone": 62, "in_the_pure_crystal": 61}, "3 THz": {"by_the_defects": 100, "by_their_mass_alone": 14, "by_their_bonds_alone": 120, "in_the_pure_crystal": 120}, "4 THz": {"by_the_defects": 110, "by_their_mass_alone": 39, "by_their_bonds_alone": 110, "in_the_pure_crystal": 180}, "6 THz": {"by_the_defects": 140, "by_their_mass_alone": 52, "by_their_bonds_alone": 130, "in_the_pure_crystal": 330}, "8 THz": {"by_the_defects": 150, "by_their_mass_alone": 16, "by_their_bonds_alone": 140, "in_the_pure_crystal": 670}}}, "lowest_resonance": {"frequency_THz": 4.5}, "the_guest's_neighbours": [{"to": "2 O", "distance_Å": 1.28, "stretching_constant_eV_per_Å2": 37.1}, {"to": "1 O", "distance_Å": 1.31, "stretching_constant_eV_per_Å2": 29.1}, {"to": "1 O", "distance_Å": 2.55, "stretching_constant_eV_per_Å2": -0.1}, {"to": "1 Hf", "distance_Å": 2.57, "stretching_constant_eV_per_Å2": 8.1}, {"to": "1 O", "distance_Å": 3.08, "stretching_constant_eV_per_Å2": -1.0}, {"to": "1 O", "distance_Å": 3.24, "stretching_constant_eV_per_Å2": -0.9}, {"to": "1 O", "distance_Å": 3.27, "stretching_constant_eV_per_Å2": -0.6}, {"to": "1 O", "distance_Å": 3.3, "stretching_constant_eV_per_Å2": -0.6}], "Hf's_neighbours_in_the_pure_crystal": [{"to": "1 O", "distance_Å": 2.03, "stretching_constant_eV_per_Å2": 7.6}, {"to": "1 O", "distance_Å": 2.04, "stretching_constant_eV_per_Å2": 6.7}, {"to": "2 O", "distance_Å": 2.13, "stretching_constant_eV_per_Å2": 4.0}, {"to": "1 O", "distance_Å": 2.15, "stretching_constant_eV_per_Å2": 3.6}, {"to": "1 O", "distance_Å": 2.22, "stretching_constant_eV_per_Å2": 0.2}, {"to": "1 O", "distance_Å": 2.24, "stretching_constant_eV_per_Å2": 1.1}], "principal_stiffnesses_against_moving_that_atom_alone_eV_per_Å2": {"C": [23.5, 62.4, 78.0], "Hf in the pure crystal": [23.6, 24.7, 25.1]}}, "HSE06": {"mean_conductivity_at_300_K_W_per_m_K": {"pure": 13.0, "1e17 per cm³": 13.0, "1e18 per cm³": 13.0, "1e19 per cm³": 12.4, "1e20 per cm³": 9.43, "1e21 per cm³": 4.41}, "defects_per_cm3_that_lower_it_by": {"a tenth": 2.4e+19, "half": 3.5e+20}, "with_1e20_defects_per_cm3": {"fall_at_300_K_percent": 28, "added_thermal_resistivity_at_300_K_m_K_per_kW": 29, "conductivity_at_300_K_with_part_of_the_scattering_W_per_m_K": {"the change of mass alone": 12.2, "the change of the bonds alone": 9.01}, "other_conductivities_W_per_m_K": {"along a, at 300 K": {"pure": 13.2, "with_defects": 9.52}, "along b, at 300 K": {"pure": 14.6, "with_defects": 10.3}, "across a and b, at 300 K": {"pure": 11.4, "with_defects": 8.46}, "at 200 K": {"pure": 21.7, "with_defects": 13.1}, "at 400 K": {"pure": 9.49, "with_defects": 7.5}, "at 600 K": {"pure": 6.31, "with_defects": 5.45}, "with boundaries that limit free paths to 20 nm, at 300 K": {"pure": 5.4, "with_defects": 4.27}, "with boundaries that limit free paths to 100 nm, at 300 K": {"pure": 8.4, "with_defects": 6.05}, "with boundaries that limit free paths to 1000 nm, at 300 K": {"pure": 11.3, "with_defects": 7.97}}, "below_which_half_of_the_heat_is_carried_by_relaxation_times_at_300_K": {"frequency_THz": {"pure": 2.3}, "free_path_nm": {"pure": 41}}, "mean_scattering_rates_of_phonons_at_300_K_per_ns": {"1.5 THz": {"by_the_defects": 13, "by_their_mass_alone": 0.84, "by_their_bonds_alone": 16, "in_the_pure_crystal": 40}, "2 THz": {"by_the_defects": 42, "by_their_mass_alone": 2.5, "by_their_bonds_alone": 63, "in_the_pure_crystal": 61}, "3 THz": {"by_the_defects": 110, "by_their_mass_alone": 14, "by_their_bonds_alone": 120, "in_the_pure_crystal": 120}, "4 THz": {"by_the_defects": 110, "by_their_mass_alone": 38, "by_their_bonds_alone": 110, "in_the_pure_crystal": 190}, "6 THz": {"by_the_defects": 140, "by_their_mass_alone": 53, "by_their_bonds_alone": 140, "in_the_pure_crystal": 330}, "8 THz": {"by_the_defects": 140, "by_their_mass_alone": 17, "by_their_bonds_alone": 140, "in_the_pure_crystal": 670}}}, "lowest_resonance": {"frequency_THz": 4.4}, "the_guest's_neighbours": [{"to": "2 O", "distance_Å": 1.27, "stretching_constant_eV_per_Å2": 40.3}, {"to": "1 O", "distance_Å": 1.3, "stretching_constant_eV_per_Å2": 31.6}, {"to": "1 O", "distance_Å": 2.54, "stretching_constant_eV_per_Å2": -0.4}, {"to": "1 Hf", "distance_Å": 2.56, "stretching_constant_eV_per_Å2": 8.4}, {"to": "1 O", "distance_Å": 3.1, "stretching_constant_eV_per_Å2": -1.0}, {"to": "1 O", "distance_Å": 3.25, "stretching_constant_eV_per_Å2": -1.0}, {"to": "1 O", "distance_Å": 3.3, "stretching_constant_eV_per_Å2": -0.7}, {"to": "1 O", "distance_Å": 3.33, "stretching_constant_eV_per_Å2": -0.6}], "Hf's_neighbours_in_the_pure_crystal": [{"to": "1 O", "distance_Å": 2.03, "stretching_constant_eV_per_Å2": 7.2}, {"to": "1 O", "distance_Å": 2.04, "stretching_constant_eV_per_Å2": 6.5}, {"to": "2 O", "distance_Å": 2.12, "stretching_constant_eV_per_Å2": 4.0}, {"to": "1 O", "distance_Å": 2.15, "stretching_constant_eV_per_Å2": 3.6}, {"to": "1 O", "distance_Å": 2.22, "stretching_constant_eV_per_Å2": -0.2}, {"to": "1 O", "distance_Å": 2.23, "stretching_constant_eV_per_Å2": 1.0}], "principal_stiffnesses_against_moving_that_atom_alone_eV_per_Å2": {"C": [25.1, 67.3, 83.1], "Hf in the pure crystal": [24.0, 25.2, 25.5]}}, "PBEsol": {"mean_conductivity_at_300_K_W_per_m_K": {"pure": 13.2, "1e17 per cm³": 13.2, "1e18 per cm³": 13.2, "1e19 per cm³": 12.6, "1e20 per cm³": 9.53, "1e21 per cm³": 4.47}, "defects_per_cm3_that_lower_it_by": {"a tenth": 2.4e+19, "half": 3.5e+20}, "with_1e20_defects_per_cm3": {"fall_at_300_K_percent": 28, "added_thermal_resistivity_at_300_K_m_K_per_kW": 29, "conductivity_at_300_K_with_part_of_the_scattering_W_per_m_K": {"the change of mass alone": 12.3, "the change of the bonds alone": 9.1}, "other_conductivities_W_per_m_K": {"along a, at 300 K": {"pure": 13.0, "with_defects": 9.43}, "along b, at 300 K": {"pure": 15.4, "with_defects": 10.8}, "across a and b, at 300 K": {"pure": 11.3, "with_defects": 8.33}, "at 200 K": {"pure": 22.2, "with_defects": 13.4}, "at 400 K": {"pure": 9.56, "with_defects": 7.53}, "at 600 K": {"pure": 6.33, "with_defects": 5.45}, "with boundaries that limit free paths to 20 nm, at 300 K": {"pure": 5.37, "with_defects": 4.23}, "with boundaries that limit free paths to 100 nm, at 300 K": {"pure": 8.44, "with_defects": 6.06}, "with boundaries that limit free paths to 1000 nm, at 300 K": {"pure": 11.4, "with_defects": 8.0}}, "below_which_half_of_the_heat_is_carried_by_relaxation_times_at_300_K": {"frequency_THz": {"pure": 2.3}, "free_path_nm": {"pure": 42}}, "mean_scattering_rates_of_phonons_at_300_K_per_ns": {"1.5 THz": {"by_the_defects": 13, "by_their_mass_alone": 0.9, "by_their_bonds_alone": 16, "in_the_pure_crystal": 40}, "2 THz": {"by_the_defects": 43, "by_their_mass_alone": 2.7, "by_their_bonds_alone": 66, "in_the_pure_crystal": 60}, "3 THz": {"by_the_defects": 100, "by_their_mass_alone": 14, "by_their_bonds_alone": 120, "in_the_pure_crystal": 120}, "4 THz": {"by_the_defects": 110, "by_their_mass_alone": 39, "by_their_bonds_alone": 110, "in_the_pure_crystal": 180}, "6 THz": {"by_the_defects": 140, "by_their_mass_alone": 52, "by_their_bonds_alone": 130, "in_the_pure_crystal": 320}, "8 THz": {"by_the_defects": 140, "by_their_mass_alone": 16, "by_their_bonds_alone": 150, "in_the_pure_crystal": 670}}}, "lowest_resonance": {"frequency_THz": 4.5}, "the_guest's_neighbours": [{"to": "2 O", "distance_Å": 1.28, "stretching_constant_eV_per_Å2": 36.9}, {"to": "1 O", "distance_Å": 1.31, "stretching_constant_eV_per_Å2": 28.9}, {"to": "1 O", "distance_Å": 2.53, "stretching_constant_eV_per_Å2": -0.2}, {"to": "1 Hf", "distance_Å": 2.56, "stretching_constant_eV_per_Å2": 7.9}, {"to": "1 O", "distance_Å": 3.09, "stretching_constant_eV_per_Å2": -0.9}, {"to": "1 O", "distance_Å": 3.23, "stretching_constant_eV_per_Å2": -0.9}, {"to": "1 O", "distance_Å": 3.27, "stretching_constant_eV_per_Å2": -0.6}, {"to": "1 O", "distance_Å": 3.3, "stretching_constant_eV_per_Å2": -0.6}], "Hf's_neighbours_in_the_pure_crystal": [{"to": "1 O", "distance_Å": 2.03, "stretching_constant_eV_per_Å2": 7.2}, {"to": "1 O", "distance_Å": 2.04, "stretching_constant_eV_per_Å2": 6.7}, {"to": "2 O", "distance_Å": 2.13, "stretching_constant_eV_per_Å2": 4.1}, {"to": "1 O", "distance_Å": 2.15, "stretching_constant_eV_per_Å2": 3.5}, {"to": "1 O", "distance_Å": 2.22, "stretching_constant_eV_per_Å2": 0.3}, {"to": "1 O", "distance_Å": 2.22, "stretching_constant_eV_per_Å2": 1.7}], "principal_stiffnesses_against_moving_that_atom_alone_eV_per_Å2": {"C": [21.5, 61.2, 75.9], "Hf in the pure crystal": [23.0, 24.4, 24.5]}}}, "agreement": "At 300 K, 1e20 of these defects per cm³ lower the mean conductivity by 27% in r²SCAN, 28% in HSE06 and 28% in PBEsol. So the methods agree closely on the added resistivity, whose largest value is 1.01 times the smallest. Beside that of the Hf that it replaces, the guest's mean stiffness is 123% higher in r²SCAN, 135% higher in HSE06 and 120% higher in PBEsol. In every method the change of the bonds alone scatters more than that of mass. The lowest resonance is at 4.5 THz in r²SCAN, 4.4 THz in HSE06 and 4.5 THz in PBEsol.", "structure": {"host": {"cell_in_Å": {"r²SCAN": {"a": 5.09, "b": 5.158, "c": 5.266, "β": 99.473}, "HSE06": {"a": 5.091, "b": 5.147, "c": 5.263, "β": 99.523}, "PBEsol": {"a": 5.075, "b": 5.156, "c": 5.243, "β": 99.625}}, "sites_in_r²SCAN": [["Hf", "4e", 0.2237, 0.0417, 0.2922], ["O", "4e", 0.0523, 0.7422, 0.5209], ["O", "4e", 0.4295, 0.1655, 0.6568]], "starting_structure": "a measured one from the Crystallography Open Database"}, "the_guest's_place_in_r²SCAN_as_fractions_of_the_cell": [0.464, 0.125, 0.355], "nearby_atoms_in_r²SCAN_in_Å_from_the_guest_with_x_along_a_and_y_in_the_plane_of_a_and_b": [["C", 0.0, 0.0, 0.0], ["O", 0.0, 0.91, -0.9], ["O", 0.52, -1.16, -0.15], ["O", -0.31, 0.3, 1.24], ["O", 2.36, 0.71, 0.65], ["Hf", 1.41, -0.9, 1.95], ["Hf", 1.82, 2.22, -0.75], ["O", -2.86, 0.81, 0.8], ["O", -2.38, 0.73, -2.08], ["O", -2.36, -2.07, 0.92], ["O", -1.88, -1.98, -1.85], ["Hf", -1.7, 1.76, 2.26], ["O", 0.11, -2.3, 2.5], ["O", 2.78, 0.62, -1.94]]}, "notes": {"on all the methods": ["These values are for this defect alone, spread at random, with no clusters or precipitates. The higher concentrations may be far more than the crystal can dissolve.", "In r²SCAN the guest has moved 1.3 Å off the site of the Hf that it replaces, so it isn't a plain substitution, and is more like an interstitial beside a vacancy.", "Spin–orbit coupling is left out.", "In r²SCAN, the added resistivity at 1e20 per cm³ changes by 0.86% without the finest mesh of wavevectors, by relaxation times, and by 5.1% if the second neighbours' own force constants come from the strain alone.", "One of the pure crystal's shear moduli can be found from its long waves in two ways, which elasticity requires to agree. As speeds of sound, they differ by 9% in r²SCAN, probably from errors in the supercell's most distant force constants. ", "The fit of r²SCAN's third-order constants leaves 9.4% of the cubic forces unexplained, against 3 to 6% in most of our crystals, so the pure crystal's scattering is less sure.", "The pure crystal's own force constants and scattering rates were calculated once beforehand, in 731 core-hours, which the runs below leave out."]}, "run_times": ["r²SCAN relaxation in VASP (72 atoms): 752 s on 16 vCPUs (AMD EPYC).", "r²SCAN force constants in VASP, 4 runs (72 atoms): 855 to 2,432 s each on 16 vCPUs (AMD EPYC, Intel Xeon).", "the change in the force constants, and the supercell's stability, 4 runs: 1 to 3 s each on 4 vCPUs (AMD EPYC).", "r²SCAN relaxation in VASP (144 atoms): 1,725 s on 32 vCPUs (Intel Xeon).", "r²SCAN force constants in VASP, 5 runs (144 atoms): 2,214 to 3,739 s each on 32 vCPUs (AMD EPYC, Intel Xeon).", "the T-matrix, and the Boltzmann equation in phono3py, 3 runs: 164 to 187 s each on 16 vCPUs (Intel Xeon).", "the scattering's phase shifts, for any resonances, 3 runs: 63 to 81 s each on 16 vCPUs (AMD EPYC).", "HSE06 relaxation in VASP, 2 runs (72 atoms): 437 to 1,534 s each on 16 vCPUs (AMD EPYC, Intel Xeon).", "HSE06 force constants in VASP, 12 runs (72 atoms): 1,494 to 3,234 s each on 16 vCPUs (AMD EPYC, Intel Xeon).", "PBEsol relaxation in VASP (72 atoms): 170 s on 16 vCPUs (AMD EPYC).", "PBEsol force constants in VASP (72 atoms): 1,702 s on 16 vCPUs (Intel Xeon)."]}